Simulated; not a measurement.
{"formula": "LaZnFeSnO6", "space_group": "Pc", "property": "magnetic ground state among collinear orders", "method": {"name": "r²SCAN+U (U = 2.5 eV on Fe)", "program": "dft", "known_error": "On oxides and halides with a U in our tests, it told rightly whether a magnet has a net moment or is an antiferromagnet in 158 of 184, missed measured ordered moments by 0.3 μB on average, and gave an order to 10 of 11 that really have none. Its competing phases and elements may have used one too. Put on one zero, their energies agreed within 0.13 meV per atom in nine of ten, but about one magnetic run in fifty ended in another state."}, "notes": ["The moments are spins alone, and a site's is that within a sphere whose radius is about 0.4 of its atom's shortest bond.", "A label such as O1 counts that element's sites, in the structure's order.", "The values with spin–orbit coupling rest on a further run, with no atom moved and the spins started along c. All the others leave it out.", "In our tests on oxides, the gap in r²SCAN with a U missed measured ones by 0.5 eV on average, and was about as often too wide as too narrow."], "caution": "Some of these results are doubtful; see the notes after them.", "structure": {"cell": {"a": 5.435, "b": 5.812, "c": 9.509, "beta": 124.7}, "sites": [["La", "2a", 0, 0.1948, 0], ["Zn", "2a", 0.4967, 0.1426, 0.4953], ["Fe", "2a", 0.7396, 0.2781, 0.2526], ["Sn", "2a", 0.2272, 0.2753, 0.7436], ["O", "2a", 0.0845, 0.0501, 0.3012], ["O", "2a", 0.3831, 0.4354, 0.2058], ["O", "2a", 0.4734, 0.0683, 0.6909], ["O", "2a", 0.5629, 0.2318, 0.0017], ["O", "2a", 0.8482, 0.2219, 0.4964], ["O", "2a", 0.9741, 0.455, 0.7988]], "relaxed_in": "r²SCAN+U (U = 2.5 eV on Fe)", "starting_structure": "a calculated one from the Alexandria database"}, "values": {"magnetic_order": "antiferromagnetic", "kind_of_order_is_decided_in_this_method": true, "net_moment_μB_per_formula_unit": 0.0, "site_moments_μB": {"Fe": [3.89, -3.89], "O1": [0.06, -0.06], "O2": [0.1, -0.1], "O3": [0.04, -0.04], "O4": [0.09, -0.09], "O5": [0.07, -0.07], "O6": [0.13, -0.13]}, "with_spin_orbit": {"sizes_of_spin_moments_μB": {"Fe": 3.89}}, "without_it_on_the_same_k_points": {"sizes_of_spin_moments_μB": {"Fe": 3.89}}, "list_of_orders": [{"order": "the ground state's order (spins opposed in half of the Fe–Fe pairs at 5.41 Å, all at 5.44 Å, half at 5.75 Å and all at 5.81 Å)", "energy_meV_per_magnetic_atom": -13.7}, {"order": "spins opposed in all of the Fe–Fe pairs at 5.41 Å, none at 5.44 Å, all at 5.75 Å and none at 5.81 Å", "energy_meV_per_magnetic_atom": -11.9}, {"order": "spins opposed in none of the Fe–Fe pairs at 5.41 Å, none at 5.44 Å, all at 5.75 Å and all at 5.81 Å", "energy_meV_per_magnetic_atom": -10.0}, {"order": "spins opposed in half of the Fe–Fe pairs at 5.41 Å, all at 5.44 Å, half at 5.75 Å and none at 5.81 Å", "energy_meV_per_magnetic_atom": -9.9}, {"order": "parallel spins", "energy_meV_per_magnetic_atom": 0}]}, "ground_state": {"method": "r²SCAN+U", "program": "dft", "energy_above_hull_meV_per_atom": 120}, "notes_on_the_results": {"notes": ["By their coarse meshes of k-points, the list's energies can be several meV off.", "Spins are opposed in half of the Fe–Fe pairs at 5.41 Å and in all at 5.44 Å. The spins form (110) layers 1.6 to 2.0 Å apart, two up and two down.", "This is the lowest state found from 13 collinear starts. The list's distances and energies, per Fe, are from rougher runs with fewer k-points, on the structure relaxed from parallel spins. With the full k-points, and relaxed only where that promised a gain, this state lies 13.6 meV per Fe below parallel spins. Relaxing this order promised next to no gain, so its structure is the one to which the parallel start relaxed. The list leaves out further states, from −9.4 up."]}}